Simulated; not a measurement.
{"formula": "Sr6FeTi3O14", "space_group": "P4mm", "property": "magnetic ground state among collinear orders", "method": {"name": "r²SCAN+U (U = 2.5 eV on Fe and 1.4 eV on Ti)", "program": "dft", "known_error": "On oxides and halides with a U in our tests, it told rightly whether a magnet has a net moment or is an antiferromagnet in 158 of 184, missed measured ordered moments by 0.3 μB on average, and gave an order to 10 of 11 that really have none. Its competing phases and elements may have used one too. Put on one zero, their energies agreed within 0.13 meV per atom in nine of ten, but about one magnetic run in fifty ended in another state."}, "notes": ["The moments are spins alone, and a site's is that within a sphere whose radius is about 0.4 of its atom's shortest bond.", "A label such as O9 counts that element's sites, in the structure's order.", "The polarisation is averaged over about 0.1 eV."], "caution": "Some of these results are doubtful; see the notes after them.", "structure": {"cell": {"a": 3.899, "c": 20.251}, "sites": [["Sr", "1a", 0, 0, 0], ["Sr", "1a", 0, 0, 0.1857], ["Sr", "1a", 0, 0, 0.3716], ["Sr", "1b", 0.5, 0.5, 0.5039], ["Sr", "1b", 0.5, 0.5, 0.6816], ["Sr", "1b", 0.5, 0.5, 0.8681], ["Fe", "1a", 0, 0, 0.588], ["Ti", "1a", 0, 0, 0.781], ["Ti", "1b", 0.5, 0.5, 0.0876], ["Ti", "1b", 0.5, 0.5, 0.284], ["O", "1a", 0, 0, 0.4934], ["O", "1a", 0, 0, 0.6827], ["O", "1a", 0, 0, 0.8773], ["O", "1b", 0.5, 0.5, 0.1856], ["O", "1b", 0.5, 0.5, 0.3803], ["O", "1b", 0.5, 0.5, 0.9908], ["O", "2c", 0.5, 0, 0.0888], ["O", "2c", 0.5, 0, 0.2825], ["O", "2c", 0.5, 0, 0.5891], ["O", "2c", 0.5, 0, 0.7798]], "relaxed_in": "r²SCAN+U (U = 2.5 eV on Fe and 1.4 eV on Ti)", "starting_structure": "a calculated one from the Materials Project"}, "values": {"magnetic_order": "ferromagnetic", "kind_of_order_is_decided_in_this_method": false, "net_moment_μB_per_formula_unit": 4.0, "magnetisation_T": 0.15, "site_moments_μB": {"Fe": 3.48, "O9": 0.07}, "spin_polarisation_at_fermi_level_percent": 100, "whole_band_gap_of_the_insulating_spin_eV": 1.49, "list_of_orders": [{"order": "parallel spins", "energy_meV_per_magnetic_atom": 0}, {"order": "spins opposed in none of the Fe–Fe pairs at 3.90 Å and all at 20.25 Å", "energy_meV_per_magnetic_atom": 0.0}, {"order": "spins opposed in 1/4 of the Fe–Fe pairs at 3.90 Å and none at 20.25 Å", "energy_meV_per_magnetic_atom": 14.8}, {"order": "spins opposed in half of the Fe–Fe pairs at 3.90 Å and none at 20.25 Å", "energy_meV_per_magnetic_atom": 115}, {"order": "spins opposed in all of the Fe–Fe pairs at 3.90 Å and all at 20.25 Å", "energy_meV_per_magnetic_atom": 226}]}, "ground_state": {"method": "r²SCAN+U", "program": "dft", "energy_above_hull_meV_per_atom": 3}, "notes_on_the_results": {"notes": ["By their coarse meshes of k-points, the list's energies can be several meV off.", "The magnetic order is undecided, since the lowest states are too close to rank with confidence. One of them has opposed spins and no net moment, and the values are for another. The pairs that O bridges at over 140° are Fe–O–Fe at 3.90 Å (179°).", "This is the lowest state found from eight collinear starts. The list's distances and energies, per Fe, are from rougher runs with fewer k-points, on the structure relaxed from parallel spins. With the full k-points, and relaxed only where that promised a gain, the best other state lies within 0.1 meV per Fe of it. The list leaves out further states, from +121 up.", "The Fe ions lie on a symmetry axis and, by a rough count from the net moment, may have their d level partly filled, and no run started from a Jahn–Teller distortion that alternates from ion to ion. So r²SCAN+U could have missed a gap that needs such a distortion, or an order of the orbitals or charges.", "The electrons with a U may settle in several states, and this is the lowest that a search found in this cell.", "It is a half-metal, with its gap in the minority spin.", "The crystal comes out as a metal with its U, which suits insulators: a U favours moments, and an order of charges or orbitals that would open a gap can be missed."]}}